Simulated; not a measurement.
{"molecule": "EtPO3H2", "what": "The cross section and rate for the ionisation of ethylphosphonic acid by electrons, with its polarisability, in the gas", "formula": "C2H7O3P", "smiles": "CCP(O)(O)=O", "about": "Each species is calculated as one molecule in vacuum, in its lowest form found. Molecules are chosen to fill series, and some have never been made.", "series": ["The ions of the phosphonic acids RPO(OH)2, in the gas"], "method": {"structure": "The lowest form found of the neutral, a singlet, from starts that the learned potential OrbMol-v2 proposed. It was relaxed in ωB97X-D3(BJ), in PySCF.", "cross_section": "The binary-encounter-Bethe (BEB) model of Kim and Rudd (Phys. Rev. A 50, 3954), a formula with no fitted constant, on the binding and kinetic energies of Hartree–Fock orbitals from PySCF 2.15.1. Those are in def2-TZVP. The level with the largest share (96%) of the orbital that ωB97X-D3(BJ)'s ion lacks is moved to ωB97M-V's vertical ionisation energy, as is any that lies above that, and the others keep Hartree–Fock's energies, which are often too deep. The rates depend strongly on those levels, so they're rougher than the peak. It's the total over all the ions that a collision gives, but leaves out excitation followed by autoionisation. Orbitals of like energies are listed together. Atoms beyond Ne have that basis uncontracted, and SBKJC core potentials, after Huo and Kim (Chem. Phys. Lett. 319, 576). Ionisation from those cores is left out.", "on_G₀W₀'s_levels": "The same sum, on ωB97X-D3(BJ)'s orbitals in that basis, with their binding energies from PySCF's G₀W₀ (density-fitted, by analytic continuation), and with no level moved. Each estimates a band of the photoelectron spectrum, without spin–orbit coupling, though beyond about 20 eV a real band often breaks up into satellites. Levels that DFT puts deeper than 40 eV only keep DFT's energies, and are marked so. A level's make-up is Löwdin's, in the free atoms' orbitals.", "dipole_and_polarisability": "ωB97M-V without its VV10 term, in PySCF, with all electrons in x2c-TZVPPall and diffuse functions. The polarisability is the electronic part alone, from the dipole in small static fields."}, "checks_against_measurements": ["On 13 measured peak cross sections of main-group molecules (etchants, CO2 and halides of Si, Ga, Ge and Sn), BEB on Hartree–Fock's levels is off by a mean of 1.54 Å² (20.6%), and it misses the limits that were set beforehand (20% in values, 50% in their differences, and 85% of those with the right sign). Its mean signed error is -9.8%, and its largest is 3.71 Å². Its differences between related molecules are 38% off, and 10 of the 11 that are clearly not zero have the right sign. On those 13, BEB on G₀W₀'s levels is off by 22.7%, and misses the limits too. On 7 more (alcohols, oxides of nitrogen and C2H2), which are too few to judge, the two are off by 12.5% and 20.6%, or 16.1% and 19.5% with a rough value for SiMe4.", "The rates, and the cross sections away from the peak, aren't checked.", "On 240 measured photoelectron bands up to 20 eV, of 50 small closed-shell molecules with no metal (matched in order), G₀W₀ is off by a mean of 0.24 eV (1.6%) and at most 1.0 eV, which passes the limit of 3% that was set beforehand. On 58 measured first bands of closed shells, many with heavy atoms, G₀W₀ is off by a mean of 0.15 eV (1.3%) and at most 0.5 eV, which passes the limit of 3% that was set beforehand. Radicals' aren't checked.", "On 16 measured polarisabilities (of hydrides, halides, three metallocenes and OsO4), ωB97M-V is off by a mean of 0.31 Å³ (3.6%), which passes the limit of 6% that was set beforehand, as do its trends. Its mean signed error is -2.2%, and its largest is 0.93 Å³. Its differences between related molecules are 11% off, and 23 of the 23 that are clearly not zero have the right sign."], "vertical_ionisation_energy_eV": {"ωB97M-V": 10.79, "PBE0-D3(BJ)": 10.57, "r²SCAN-D4": 10.39, "B2GP-PLYP-D3(BJ)": 10.94, "CCSD(T)": 10.99}, "Hartree–Fock_orbitals_[binding_eV,kinetic_eV,electrons]": [[12.2, 51.4, 2, "moved to the ionisation energy"], [12.6, 60.2, 2], [13.7, 42.8, 2], [13.9, 30.8, 2], [14.3, 48.6, 2], [14.7, 48.0, 2], [15.1, 58.7, 2], [15.8, 42.5, 2], [16.9, 31.3, 2], [17.2, 52.8, 2], [17.8, 38.3, 2], [18.4, 51.7, 2], [20.0, 50.2, 2], [22.0, 41.8, 2], [24.4, 34.9, 2], [28.7, 34.5, 2], [35.2, 71.3, 2], [37.6, 72.7, 2], [38.9, 62.7, 2], [305.8, 435.9, 4], [559.6, 794.4, 6]], "BEB_cross_section_Å²": {"12 eV": 0.0984, "15 eV": 0.646, "20 eV": 2.82, "30 eV": 6.84, "50 eV": 10.7, "70 eV": 12.0, "100 eV": 12.2, "200 eV": 10.2, "500 eV": 6.25, "1000 eV": 3.85}, "its_peak": {"eV": 88, "Å²": 12.2}, "BEB_rate_coefficient_for_Maxwellian_electrons_m³_per_s": {"kT = 2 eV": {"value": 1e-16, "with_the_methods'_highest_and_lowest_ionisation_energies": [9.9e-17, 1.2e-16]}, "kT = 3 eV": {"value": 1.2e-15, "with_the_methods'_highest_and_lowest_ionisation_energies": [1.1e-15, 1.3e-15]}, "kT = 5 eV": {"value": 1e-14, "with_the_methods'_highest_and_lowest_ionisation_energies": [9.9e-15, 1e-14]}, "kT = 10 eV": {"value": 6.6e-14, "with_the_methods'_highest_and_lowest_ionisation_energies": [6.5e-14, 6.7e-14]}}, "on_G₀W₀'s_levels": {"G₀W₀_levels_[binding_eV,kinetic_eV,electrons,make-up]": [[11.1, 55.9, 2, "77% O 2p"], [11.2, 62.3, 2, "95% O 2p"], [12.6, 47.9, 2, "47% O 2p, 27% C 2p"], [12.8, 60.5, 2, "85% O 2p"], [13.3, 31.6, 2, "49% C 2p, 41% H 1s"], [13.4, 60.0, 2, "87% O 2p"], [13.8, 36.6, 2, "59% C 2p, 21% H 1s"], [14.5, 41.8, 2, "40% O 2p, 40% C 2p"], [15.4, 55.3, 2, "78% O 2p"], [15.9, 34.3, 2, "48% C 2p, 23% H 1s"], [16.2, 42.0, 2, "47% O 2p, 23% C 2p"], [16.7, 40.4, 2, "34% O 2p, 31% C 2p"], [18.7, 50.9, 2, "69% O 2p"], [20.2, 41.7, 2, "36% O 2p, 25% H 1s"], [22.1, 36.5, 2, "25% C 2s, 23% H 1s"], [25.1, 35.7, 2, "56% C 2s, 24% H 1s"], [30.0, 71.8, 2, "71% O 2s"], [32.4, 73.2, 2, "73% O 2s"], [33.6, 61.2, 2, "63% O 2s"], [279.9, 435.5, 4, "99% C 1s", "DFT's"], [523.1, 793.8, 6, "100% O 1s", "DFT's"]], "BEB_cross_section_Å²": {"12 eV": 0.112, "15 eV": 1.07, "20 eV": 3.83, "30 eV": 8.34, "50 eV": 12.5, "70 eV": 13.8, "100 eV": 13.8, "200 eV": 11.4, "500 eV": 6.94, "1000 eV": 4.26}, "its_peak": {"eV": 84, "Å²": 13.9}, "BEB_rate_coefficient_for_Maxwellian_electrons_m³_per_s": {"kT = 2 eV": 1.5e-16, "kT = 3 eV": 1.6e-15, "kT = 5 eV": 1.3e-14, "kT = 10 eV": 8.1e-14}, "agreement": "Its first level, at 11.10 eV, is 3% above ωB97M-V's vertical ionisation energy. Its peak is 14% above that on Hartree–Fock's levels, and its rate at kT = 3 eV is 40% above theirs."}, "in_ωB97M-V": {"dipole_moment_D": 1.47, "mean_polarisability_Å³": 8.74}, "atoms_in_ωB97X-D3(BJ)_Å": "C 0.000 0.000 0.000; C -1.277 -0.687 0.487; P -2.746 0.038 -0.230; O -3.921 -0.773 0.498; O -2.782 1.499 0.433; O -2.865 0.065 -1.694; H 0.890 -0.489 0.424; H 0.073 -0.044 -1.097; H 0.017 1.058 0.300; H -1.294 -1.752 0.209; H -1.381 -0.634 1.583; H -4.655 -0.932 -0.111; H -3.066 2.159 -0.214", "run_times": ["ωB97X-D3(BJ) relaxations of a neutral species, with its vibrations, and its single points in four functionals and with spin–orbit coupling, and its ions at that structure, its Hartree–Fock orbitals and its dipole in small fields, in PySCF (13 atoms): 448 s on 4 vCPUs (AMD EPYC).", "ωB97X-D3(BJ) single points of a neutral and its cation, with the neutral's Hartree–Fock orbitals and G0W0 levels, in PySCF (13 atoms): 92 s on 4 vCPUs (AMD EPYC)."]}